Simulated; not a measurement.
{"formula": "GdPd", "space_group": "Cmcm", "property": "relaxed structure and ground state", "method": {"name": "r²SCAN", "program": "dft", "in_general": "The crystal is relaxed with density functional theory in a plane-wave PAW code, using r²SCAN, a meta-GGA functional, with spin. DFT starts from a learned potential's guess (PET-MAD or PET-OMat) where that lies near the starting structure, and from the starting structure too where the guess goes far. A few collinear magnetic orders are tried wherever a moment survives, and the relaxation keeps the starting symmetry unless such an order lowers it. All this is at 0 K, for perfectly ordered crystals, without zero-point energy, spin–orbit coupling, a Hubbard U or long-range dispersion forces."}, "caution": "Some of these results are doubtful; see the notes after them.", "structure": {"cell": {"a": 3.781, "b": 10.667, "c": 4.533}, "sites": [["Gd", "4c", 0, 0.1375, 0.25], ["Pd", "4c", 0, 0.4145, 0.25]], "relaxed_in": "r²SCAN", "starting_structure": "a measured one from the Crystallography Open Database", "before_relaxation": {"space_group": "Cmcm", "cell": {"a": 3.736, "b": 10.55, "c": 4.548}, "sites": [["Gd", "4c", 0, 0.14, 0.25], ["Pd", "4c", 0, 0.415, 0.25]]}}, "values": {"volume_Å3_per_atom": 22.85, "density_g_per_cm3": 9.58, "formation_energy_eV_per_atom": -0.85, "cohesive_energy_eV_per_atom": 4.91, "band_gap_eV": 0.0, "magnetic_order": "ferromagnetic", "net_spin_moment_μB_per_formula_unit": 7.43, "largest_atomic_spin_moment_μB": 7.13}, "measured": ["Measured at an unlisted temperature: a = 3.736 Å, b = 10.550 Å and c = 4.548 Å (Comptes Rendus Hebdomadaires des Seances de l'Academie des Sciences, Serie B 266, 1483, 1968; COD 1522695). The relaxed volume is 2.0% larger. In the measured cell, the relaxed fractional coordinates put every atom within 0.03 Å of its measured place."], "notes_on_the_results": {"notes": ["Relaxed GdPd: space group Cmcm, 4 atoms in the primitive cell, 22.85 Å³ per atom, 9.58 g/cm³", "Neighbours: Gd has 7 Pd (1 at 2.95, 4 at 3.00 and 2 at 3.04 Å) and 8 Gd (2 at 3.71, 2 at 3.78 and 4 at 3.80 Å). Pd has 2 Pd at 2.91 Å and 7 Gd (1 at 2.95, 4 at 3.00 and 2 at 3.04 Å).", "Formation energy: −0.850 eV per atom, from ferromagnetic hcp Gd (space group P6_3/mmc) and fcc Pd (space group Fm-3m, ferromagnetic in r²SCAN, unlike the real metal; the moments lower it by about 10 meV per atom).", "Magnetism: undecided, since the lowest states are too close to rank with confidence. One has opposed spins and no net moment, and the results here are for another, which is ferromagnetic, with a net moment of 7.43 μB per formula unit (μ₀M = 1.895 T). The moments within atomic spheres, whose radii are about 0.4 of each atom's shortest bond and so grow with it, are Gd 7.13 μB.", "This is the lowest state found from nine collinear starts. On the structure relaxed from parallel spins, rougher runs with fewer k-points give the states these energies in meV per Gd, by the share of Gd–Gd pairs that are opposed: all at 3.70 Å, 2/3 at 3.80 Å and half at 5.64 Å, −1.0; parallel, 0; half at 3.70 Å, 2/3 at 3.80 Å and half at 5.64 Å, +0.9; half at 3.70 Å, 1/3 at 3.80 Å and all at 5.64 Å, +4.6. With each relaxed and with the full k-points, the best other state lies 2.1 meV per Gd higher. The list leaves out further states, from +6.2 up.", "Band gap (r²SCAN): none, so it is a metal. The density of states at the Fermi level, averaged over about 0.1 eV, is 0.66 per eV per atom. Its spin polarisation is 2%, in favour of the majority spin."]}, "run_times": {"this_calculation": ["r²SCAN single point, 10 runs (spin-polarised): from 6 s (4 atoms, 120 k-points) to 19 s (8 atoms, 192 k-points, light settings) on 4 vCPUs (AMD EPYC), summing to 2.2 min.", "r²SCAN single point, 2 runs (8 atoms, spin-polarised): 8 s (192 k-points, light settings) and 26 s (1,280 k-points) on 16 vCPUs (AMD EPYC).", "r²SCAN relaxation, 4 runs (spin-polarised): from 7 s (4 atoms, 420 k-points, 5 steps) to 66 s (8 atoms, 1,280 k-points, 4 steps) on 16 vCPUs (AMD EPYC), summing to 2.3 min.", "r²SCAN single point with band energies (4 atoms, 2,560 k-points, bands at 406 k-points, spin-polarised): 18 s on 16 vCPUs (AMD EPYC).", "Together these used 60 vCPU-minutes."]}}